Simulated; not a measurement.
{"material": "β-Al₀.₂₅Ga₁.₇₅O₃/β-Al₀.₇₅In₀.₅Ga₀.₇₅O₃ on β-Ga₂O₃(001)", "family": "junctions of β-Ga₂O₃'s alloys", "design": {"substrate": "beta-Ga2O3", "face": "001", "first": "beta-Al0.25Ga1.75O3", "second": "beta-Al0.75In0.5Ga0.75O3"}, "junction": "β-Al₀.₂₅Ga₁.₇₅O₃/β-Al₀.₇₅In₀.₅Ga₀.₇₅O₃ on β-Ga₂O₃(001)", "structure": "β-gallia", "substrate": "β-Ga₂O₃", "face": "(001)", "method": {"program": "dft", "version": "0.2.0 for most permittivities and relaxations of superlattices", "settings": "PAW at 520 eV. Each layer is relaxed in r²SCAN as a strained bulk crystal. Its band edges are those of a dielectric-dependent hybrid, which is PBE0 with its share of exact exchange set once to the inverse of the layer's electronic permittivity in r²SCAN. r²SCAN adds the shifts from a finer k-mesh and from spin–orbit coupling. The potentials at the atoms of an r²SCAN superlattice line up the two layers, whose middles are held while the interfaces relax, and the barriers are the mean of its two interfaces'."}, "check_against_measurements": {"summary": "The barrier for electrons was compared with 10 measured junctions of β-(Al,Ga)₂O₃ on β-Ga₂O₃ (Bhuiyan et al., 2020, 2021 and 2023; Wakabayashi et al., 2018), each a valence offset from photoemission plus measured gaps, with up to 52% Al, which was rounded to eighths. Its mean error was 0.07 eV in a value and 0.12 eV in a change between two junctions, but nine of the ten come from one laboratory and are uncertain by 0.15 to 0.2 eV, and four are on (100), which isn't offered here since its calculated value depends by up to 0.2 eV on where the alloy's cell is cut. The barrier for holes, on which the type of alignment rests, failed its check, and the face's effect, alloys with In or more Al, other substrates and the gaps are unchecked.", "properties": {"barrier for electrons": {"bar": "met", "least_change_taken_as_resolved": "0.2 eV"}}, "failed": {"barrier for holes": "an error in a change of 0.133 eV, against a bar of 0.06 and 0.125 for predicting no change"}}, "warnings": "An alloy is one small ordered cell, the interfaces are undoped, and the atoms don't vibrate. Whether a layer could be grown, or would relax its strain, separate or take another structure, is untested.", "definitions": "The barrier for electrons is the second layer's conduction edge less the first's, and that for holes is the first's valence edge less the second's. Of the four methods, the last is the result, and the only one that the check against measurements speaks of. The substrate only sets the lattice in the plane. Strain is positive under tension, against a lattice that in an alloy is interpolated linearly between calculated ones.", "barriers_from_the_first_layer_into_the_second_eV": {"r²SCAN": {"electrons": -0.093, "holes": -0.185}, "HSE06": {"electrons": -0.157, "holes": -0.19}, "dielectric-dependent hybrid": {"electrons": -0.126, "holes": -0.116}, "that hybrid with spin–orbit coupling": {"electrons": -0.125, "holes": -0.116}}, "calculated_alignment": "straddling (type I)", "layers": [{"material": "β-Al₀.₂₅Ga₁.₇₅O₃", "is_an_ordered_model_of_an_alloy": true, "strains_along_the_cell_vectors_in_the_plane_percent": [0.46, 0.53], "principal_strains_in_the_plane_percent": [0.46, 0.53], "strain_along_the_growth_percent": -0.31, "mean_bonds_A": {"Al–O": 1.949, "Ga–O": 1.999, "Ga–O in tetrahedra": 1.846}, "electronic_permittivity_r2scan": 3.67, "share_of_exact_exchange": 0.272, "orbitals_of_the_edges_r2scan": {"valence": {"O 2p": 0.985, "Ga 4p": 0.006, "Ga 3d": 0.006}, "conduction": {"O 2s": 0.313, "O 2p": 0.026, "Al 3s": 0.04, "Ga 4s": 0.609, "Ga 4p": 0.011}}, "gap_eV": {"r²SCAN": 3.146, "HSE06": 4.284, "dielectric-dependent hybrid": 5.231, "that hybrid with spin–orbit coupling": 5.231}, "structure_before_relaxing_A": {"symbols": ["O", "O", "O", "O", "O", "O", "O", "O", "O", "O", "O", "O", "Al", "Ga", "Ga", "Ga", "Ga", "Ga", "Ga", "Ga"], "cell": [[12.254, 0.0, 0.0], [0.0, 3.039, 0.0], [-1.379751, 0.0, 5.600458]], "positions": [[1.870137, 0.0, 0.61605], [7.997137, 1.5195, 0.61605], [5.723388, 0.0, 1.439318], [11.850388, 1.5195, 1.439318], [9.531107, 0.0, 2.4474], [3.404107, 1.5195, 2.4474], [1.343142, 0.0, 3.153058], [7.470142, 1.5195, 3.153058], [5.150861, 0.0, 4.16114], [-0.976139, 1.5195, 4.16114], [9.004112, 0.0, 4.984407], [2.877112, 1.5195, 4.984407], [7.654398, 0.0, 1.758544], [1.527398, 1.5195, 1.758544], [3.219851, 0.0, 3.841914], [9.346851, 1.5195, 3.841914], [10.868291, 0.0, 1.148094], [4.741291, 1.5195, 1.148094], [0.005958, 0.0, 4.452364], [6.132958, 1.5195, 4.452364]]}, "structure_after_relaxing_A": {"symbols": ["O", "O", "O", "O", "O", "O", "O", "O", "O", "O", "O", "O", "Al", "Ga", "Ga", "Ga", "Ga", "Ga", "Ga", "Ga"], "cell": [[12.254, 0.0, 0.0], [0.0, 3.039, 0.0], [-1.396486, 0.0, 5.599711]], "positions": [[1.843575, 0.0, 0.601526], [7.944416, 1.5195, 0.662049], [5.793474, 0.0, 1.457774], [11.838712, 1.5195, 1.433347], [9.459689, 0.0, 2.403429], [3.411451, 1.5195, 2.442727], [1.345476, 0.0, 3.159349], [7.452186, 1.5195, 3.119068], [5.154377, -0.0, 4.171498], [-1.017407, 1.5195, 4.142018], [8.970772, 0.0, 4.974599], [2.899218, 1.5195, 5.010889], [7.633197, -0.0, 1.765073], [1.512568, 1.5195, 1.756513], [3.24458, 0.0, 3.853358], [9.325012, 1.5195, 3.817096], [10.842099, -0.0, 1.146138], [4.790543, 1.5195, 1.178612], [-0.018542, 0.0, 4.432052], [6.149741, 1.5195, 4.47]]}}, {"material": "β-Al₀.₇₅In₀.₅Ga₀.₇₅O₃", "is_an_ordered_model_of_an_alloy": true, "strains_along_the_cell_vectors_in_the_plane_percent": [-1.57, -1.46], "principal_strains_in_the_plane_percent": [-1.57, -1.46], "strain_along_the_growth_percent": 1.46, "mean_bonds_A": {"In–O": 2.13, "Al–O": 1.963, "Al–O in tetrahedra": 1.796, "Ga–O in tetrahedra": 1.834}, "electronic_permittivity_r2scan": 3.53, "share_of_exact_exchange": 0.283, "orbitals_of_the_edges_r2scan": {"valence": {"O 2s": 0.005, "O 2p": 0.97, "Al 3p": 0.011}, "conduction": {"O 2s": 0.274, "O 2p": 0.11, "In 5s": 0.237, "In 5p": 0.017, "Al 3s": 0.089, "Ga 4s": 0.261, "Ga 4p": 0.006}}, "gap_eV": {"r²SCAN": 2.868, "HSE06": 3.937, "dielectric-dependent hybrid": 4.989, "that hybrid with spin–orbit coupling": 4.99}, "structure_before_relaxing_A": {"symbols": ["O", "O", "O", "O", "O", "O", "O", "O", "O", "O", "O", "O", "In", "Al", "In", "Al", "Al", "Ga", "Ga", "Ga"], "cell": [[12.254, 0.0, 0.0], [0.0, 3.039, 0.0], [-1.319176, 0.0, 5.747378]], "positions": [[1.876801, 0.0, 0.632212], [8.003801, 1.5195, 0.632212], [5.738956, 0.0, 1.477076], [11.865956, 1.5195, 1.477076], [9.557578, 0.0, 2.511604], [3.430578, 1.5195, 2.511604], [1.377246, 0.0, 3.235774], [7.504246, 1.5195, 3.235774], [5.195868, 0.0, 4.270302], [-0.931132, 1.5195, 4.270302], [9.058023, 0.0, 5.115166], [2.931023, 1.5195, 5.115166], [7.673419, 0.0, 1.804677], [1.546419, 1.5195, 1.804677], [3.261405, 0.0, 3.942701], [9.388405, 1.5195, 3.942701], [10.880709, 0.0, 1.178212], [4.753709, 1.5195, 1.178212], [0.054115, 0.0, 4.569165], [6.181115, 1.5195, 4.569165]]}, "structure_after_relaxing_A": {"symbols": ["O", "O", "O", "O", "O", "O", "O", "O", "O", "O", "O", "O", "In", "Al", "In", "Al", "Al", "Ga", "Ga", "Ga"], "cell": [[12.254, 0.0, 0.0], [0.0, 3.039, 0.0], [-1.298709, 0.0, 5.778112]], "positions": [[1.706125, 0.0, 0.634232], [8.162455, 1.5195, 0.583426], [5.629499, 0.0, 1.453882], [11.808489, 1.5195, 1.432512], [9.77017, 0.0, 2.624426], [3.262565, 1.5195, 2.322403], [1.208313, 0.0, 3.103068], [7.707022, 1.5195, 3.462701], [5.336632, 0.0, 4.300898], [-0.90853, 1.5195, 4.318734], [9.261137, 0.0, 5.210167], [2.773596, 1.5195, 5.185341], [7.724543, 0.0, 1.924973], [1.375193, 1.5195, 1.734255], [3.252093, 0.0, 3.846607], [9.548168, 1.5195, 4.074853], [10.920816, 0.0, 1.201477], [4.648084, 1.5195, 1.113076], [0.05838, 0.0, 4.596423], [6.308166, 1.5195, 4.657663]]}}], "superlattice": {"thicknesses_A": {"β-Al₀.₂₅Ga₁.₇₅O₃": 14.0, "β-Al₀.₇₅In₀.₅Ga₀.₇₅O₃": 14.4}, "atoms_held": [1, 4, 7, 10, 13, 16, 19, 21, 23, 25, 26, 28, 31, 34, 37, 39, 41, 44, 46, 48, 51, 53, 54, 56, 58, 60, 63, 66, 69, 72, 75, 78, 80, 82, 85, 88, 91, 93, 95, 98], "structure_before_relaxing_A": {"symbols": ["O", "O", "O", "O", "O", "O", "O", "O", "O", "O", "O", "O", "O", "O", "O", "O", "O", "O", "O", "O", "O", "O", "O", "O", "O", "O", "O", "O", "O", "O", "Al", "Al", "Al", "Ga", "Ga", "Ga", "Ga", "Ga", "Ga", "Ga", "Ga", "Ga", "Ga", "Ga", "Ga", "Ga", "Ga", "Ga", "Ga", "Ga", "O", "O", "O", "O", "O", "O", "O", "O", "O", "O", "O", "O", "O", "O", "O", "O", "O", "O", "O", "O", "O", "O", "O", "O", "O", "O", "O", "O", "O", "O", "In", "In", "Al", "Al", "In", "In", "In", "Al", "Al", "Al", "Al", "Al", "Ga", "Ga", "Ga", "Ga", "Ga", "Ga", "Ga", "Ga"], "cell": [[12.254, 0.0, 0.0], [0.0, 3.039, 0.0], [5.516012, 0.0, 28.444558]], "positions": [[1.843575, 0.0, 0.601526], [12.701089, 0.0, 6.201237], [11.304603, 0.0, 11.800948], [7.944416, 1.5195, 0.662049], [6.54793, 1.5195, 6.26176], [5.151444, 1.5195, 11.861471], [5.793474, 0.0, 1.457774], [4.396988, 0.0, 7.057485], [3.000502, 0.0, 12.657196], [11.838712, 1.5195, 1.433347], [10.442226, 1.5195, 7.033058], [9.04574, 1.5195, 12.632769], [9.459689, 0.0, 2.403429], [8.063203, 0.0, 8.00314], [6.666717, 0.0, 13.602851], [3.411451, 1.5195, 2.442727], [2.014965, 1.5195, 8.042438], [12.872479, 1.5195, 13.642149], [1.345476, 0.0, 3.159349], [12.20299, 0.0, 8.75906], [7.452186, 1.5195, 3.119068], [6.0557, 1.5195, 8.718779], [5.154377, 0.0, 4.171498], [3.757891, 0.0, 9.771209], [11.236593, 1.5195, 4.142018], [9.840107, 1.5195, 9.741729], [8.970772, 0.0, 4.974599], [7.574286, 0.0, 10.57431], [2.899218, 1.5195, 5.010889], [13.756732, 1.5195, 10.6106], [7.633197, 0.0, 1.765073], [6.236711, 0.0, 7.364784], [4.840225, 0.0, 12.964495], [1.512568, 1.5195, 1.756513], [12.370082, 1.5195, 7.356224], [10.973596, 1.5195, 12.955935], [3.24458, 0.0, 3.853358], [1.848094, 0.0, 9.453069], [9.325012, 1.5195, 3.817096], [7.928526, 1.5195, 9.416807], [10.842099, 0.0, 1.146138], [9.445613, 0.0, 6.745849], [8.049127, 0.0, 12.34556], [4.790543, 1.5195, 1.178612], [3.394057, 1.5195, 6.778323], [14.251571, 1.5195, 12.378034], [12.235458, 0.0, 4.432052], [10.838972, 0.0, 10.031763], [6.149741, 1.5195, 4.47], [4.753255, 1.5195, 10.069711], [9.819555, 0.0, 17.522566], [8.520846, 0.0, 23.300678], [4.021885, 1.5195, 17.47176], [14.977176, 1.5195, 23.249872], [13.742929, 0.0, 18.342216], [12.44422, 0.0, 24.120328], [7.667919, 1.5195, 18.320846], [6.36921, 1.5195, 24.098958], [5.6296, 0.0, 19.51276], [16.584891, 0.0, 25.290872], [11.375995, 1.5195, 19.210737], [10.077286, 1.5195, 24.988849], [10.620452, 0.0, 14.21329], [9.321743, 0.0, 19.991402], [8.023034, 0.0, 25.769514], [4.865161, 1.5195, 14.572923], [15.820452, 1.5195, 20.351035], [14.521743, 1.5195, 26.129147], [14.748771, 0.0, 15.41112], [13.450062, 0.0, 21.189232], [12.151353, 0.0, 26.967344], [8.503609, 1.5195, 15.428956], [7.2049, 1.5195, 21.207068], [5.906191, 1.5195, 26.98518], [6.419276, 0.0, 16.320389], [5.120567, 0.0, 22.098501], [16.075858, 0.0, 27.876613], [12.185735, 1.5195, 16.295563], [10.887026, 1.5195, 22.073675], [9.588317, 1.5195, 27.851787], [15.837973, 0.0, 18.813307], [14.539264, 0.0, 24.591419], [9.488623, 1.5195, 18.622589], [8.189914, 1.5195, 24.400701], [12.664232, 0.0, 14.956829], [11.365523, 0.0, 20.734941], [10.066814, 0.0, 26.513053], [6.706307, 1.5195, 15.185075], [5.407598, 1.5195, 20.963187], [16.362889, 1.5195, 26.741299], [6.780246, 0.0, 18.089811], [5.481537, 0.0, 23.867923], [12.761514, 1.5195, 18.00141], [11.462805, 1.5195, 23.779522], [9.470519, 0.0, 15.706645], [8.17181, 0.0, 21.484757], [6.873101, 0.0, 27.262869], [3.466305, 1.5195, 15.767885], [14.421596, 1.5195, 21.545997], [13.122887, 1.5195, 27.324109]]}, "structure_after_relaxing_A": {"symbols": ["O", "O", "O", "O", "O", "O", "O", "O", "O", "O", "O", "O", "O", "O", "O", "O", "O", "O", "O", "O", "O", "O", "O", "O", "O", "O", "O", "O", "O", "O", "Al", "Al", "Al", "Ga", "Ga", "Ga", "Ga", "Ga", "Ga", "Ga", "Ga", "Ga", "Ga", "Ga", "Ga", "Ga", "Ga", "Ga", "Ga", "Ga", "O", "O", "O", "O", "O", "O", "O", "O", "O", "O", "O", "O", "O", "O", "O", "O", "O", "O", "O", "O", "O", "O", "O", "O", "O", "O", "O", "O", "O", "O", "In", "In", "Al", "Al", "In", "In", "In", "Al", "Al", "Al", "Al", "Al", "Ga", "Ga", "Ga", "Ga", "Ga", "Ga", "Ga", "Ga"], "cell": [[12.254, 0.0, 0.0], [0.0, 3.039, 0.0], [5.516012, 0.0, 28.444558]], "positions": [[1.81564, 0.0, 0.565227], [12.701089, 0.0, 6.201237], [11.273629, 0.0, 11.785067], [7.98215, 1.5195, 0.707351], [6.54793, 1.5195, 6.26176], [5.200215, 1.5195, 11.901545], [5.820276, 0.0, 1.436935], [4.396988, 0.0, 7.057485], [3.08262, 0.0, 12.738999], [11.825872, 1.5195, 1.446438], [10.442226, 1.5195, 7.033058], [9.002365, 1.5195, 12.58653], [9.477206, 0.0, 2.404621], [8.063203, 0.0, 8.00314], [6.729063, 0.0, 13.722925], [3.403319, 1.5195, 2.447819], [2.014965, 1.5195, 8.042438], [12.895811, 1.5195, 13.504341], [1.341696, 0.0, 3.149281], [12.20299, 0.0, 8.75906], [7.458845, 1.5195, 3.13033], [6.0557, 1.5195, 8.718779], [5.155178, 0.0, 4.154091], [3.757891, 0.0, 9.771209], [11.239882, 1.5195, 4.157499], [9.840107, 1.5195, 9.741729], [8.970772, 0.0, 4.974599], [7.551734, 0.0, 10.575052], [2.899218, 1.5195, 5.010889], [13.799985, 1.5195, 10.614584], [7.651177, 0.0, 1.807956], [6.236711, 0.0, 7.364784], [4.948438, 0.0, 13.043087], [1.501136, 1.5195, 1.723356], [12.370082, 1.5195, 7.356224], [10.89548, 1.5195, 12.917937], [3.228551, 0.0, 3.851656], [1.848094, 0.0, 9.453069], [9.345748, 1.5195, 3.819392], [7.928526, 1.5195, 9.416807], [10.84639, 0.0, 1.104616], [9.445613, 0.0, 6.745849], [8.00874, 0.0, 12.364595], [4.794451, 1.5195, 1.214904], [3.394057, 1.5195, 6.778323], [14.35501, 1.5195, 12.352689], [12.235458, 0.0, 4.432052], [10.828855, 0.0, 10.021414], [6.149741, 1.5195, 4.47], [4.770574, 1.5195, 10.095139], [9.792238, 0.0, 17.512369], [8.520846, 0.0, 23.300678], [4.080018, 1.5195, 17.476286], [14.977176, 1.5195, 23.249872], [13.742929, 0.0, 18.342216], [12.438052, 0.0, 24.088171], [7.667919, 1.5195, 18.320846], [6.374507, 1.5195, 24.120589], [5.6296, 0.0, 19.51276], [16.573942, 0.0, 25.264687], [11.375995, 1.5195, 19.210737], [10.089571, 1.5195, 25.016176], [10.690639, 0.0, 14.30385], [9.321743, 0.0, 19.991402], [8.046003, 0.0, 25.784244], [4.827069, 1.5195, 14.412187], [15.820452, 1.5195, 20.351035], [14.499508, 1.5195, 26.108492], [14.799845, 0.0, 15.521052], [13.450062, 0.0, 21.189232], [12.205762, 0.0, 26.936748], [8.445514, 1.5195, 15.368503], [7.2049, 1.5195, 21.207068], [5.874996, 1.5195, 26.995199], [6.365664, 0.0, 16.302851], [5.120567, 0.0, 22.098501], [15.99585, 0.0, 27.751876], [12.181218, 1.5195, 16.320088], [10.887026, 1.5195, 22.073675], [9.708562, 1.5195, 27.938351], [15.837973, 0.0, 18.813307], [14.497399, 0.0, 24.581749], [9.488623, 1.5195, 18.622589], [8.214647, 1.5195, 24.40748], [12.752194, 0.0, 15.020475], [11.365523, 0.0, 20.734941], [10.09827, 0.0, 26.573631], [6.616737, 1.5195, 15.154596], [5.407598, 1.5195, 20.963187], [16.343621, 1.5195, 26.639465], [6.764218, 0.0, 18.08326], [5.481537, 0.0, 23.867923], [12.770145, 1.5195, 18.01149], [11.462805, 1.5195, 23.779522], [9.429498, 0.0, 15.705638], [8.17181, 0.0, 21.484757], [6.861022, 0.0, 27.225547], [3.547855, 1.5195, 15.745951], [14.421596, 1.5195, 21.545997], [13.142069, 1.5195, 27.379926]]}}, "run_times": ["r²SCAN relaxation of a strained layer in the DFT code, 2 runs (20 atoms): 27 to 53 s each on 16 vCPUs (AMD EPYC, Intel Xeon).", "r²SCAN bands and permittivity of a strained layer in the DFT code, 2 runs (20 atoms): 69 to 83 s each on 16 vCPUs (AMD EPYC).", "r²SCAN, HSE06, dielectric-dependent hybrid and spin–orbit levels of a strained layer in the DFT code, 2 runs (20 atoms): 104 to 134 s each on 16 vCPUs (Intel Xeon).", "r²SCAN relaxation of the superlattice (100 atoms): 78 s on 16 vCPUs (AMD EPYC)."]}